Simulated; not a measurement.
{"formula": "Mg2V2O7", "space_group": "P2_1/c", "property": "spin–orbit splittings at the band edges", "method": {"name": "r²SCAN with spin–orbit coupling", "program": "dft", "known_error": "In our tests on 11 semiconductors with no atom heavier than tellurium, r²SCAN's split-off energies were typically 5% under the measured ones (in Carrier and Wei, arXiv:cond-mat/0403409), while its gaps are usually too narrow, and its spin splittings have had only one test against measurement (Sakano et al., arXiv:1205.3005)."}, "notes": ["The bands, and so the gap, were made self-consistent with spin–orbit coupling, with no atom moved.", "The crystal has an inversion, which with time reversal keeps every level twofold, so no band's spins are split.", "Coordinates of k are in the reciprocal axes of the conventional cell.", "The remaining notes are on the crystal's structure and ground state.", "In our tests on thirteen oxides of pentavalent V, the gap in r²SCAN was from 13% narrower than the measured one to 30% wider, and more often wider."], "structure": {"cell": {"a": 6.602, "b": 8.388, "c": 9.457, "beta": 100.71}, "sites": [["Mg", "4e", 0.1469, 0.1215, 0.4637], ["Mg", "4e", 0.3077, 0.1105, 0.1811], ["V", "4e", 0.1931, 0.02, 0.8143], ["V", "4e", 0.3595, 0.7419, 0.0308], ["O", "4e", 0.0288, 0.0781, 0.2472], ["O", "4e", 0.149, 0.6216, 0.9956], ["O", "4e", 0.1718, 0.1309, 0.9598], ["O", "4e", 0.2519, 0.1406, 0.6845], ["O", "4e", 0.3226, 0.6278, 0.652], ["O", "4e", 0.3917, 0.6297, 0.3767], ["O", "4e", 0.4295, 0.1307, 0.399]], "relaxed_in": "r²SCAN", "starting_structure": "a measured one from the Crystallography Open Database"}, "values": {"r²SCAN_gap_without_the_coupling_eV": 3.56, "r²SCAN_gap_with_the_coupling_eV": 3.56, "valence_top_at": "near k = (0.17, 0, 0.08)", "conduction_bottom_at": "Γ", "valence_spin_splitting_meV": 0, "valence_spin_splitting_coefficient_α_eV_Å": 0, "conduction_spin_splitting_meV": 0, "conduction_spin_splitting_coefficient_α_eV_Å": 0}, "ground_state": {"method": "r²SCAN", "program": "dft", "energy_above_hull_meV_per_atom": 0, "magnetic_order": "none"}, "notes_on_the_results": {"notes": ["Without the coupling, neither edge is a threefold level that lies clear of the other bands, so no split-off energy is given."]}, "run_times": {"this_property": ["r²SCAN+SOC single point with band energies (44 atoms, 24 k-points, with a search for the band edges over many further k-points): 45 s on 16 vCPUs (AMD EPYC)."]}}